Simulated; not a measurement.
{"formula": "ZrP2S6", "space_group": "Fdd2", "property": "band gap", "method": {"name": "HSE06, without phonons or spin–orbit coupling, but for the values that name the coupling", "program": "dft", "known_error": "In our tests on 150 semiconductors to which it gave 1 to 4 eV, HSE06 missed the measured gap by 0.3 eV on average, and was up to about 1 eV too narrow in ionic ones."}, "notes": ["HSE06's band edges were sought on its k-mesh, at points where the ground state's bands lie at or near their edges, and where its own levels pointed to a narrower gap. So a place that symmetry doesn't fix is usually taken from those bands, and is only rough.", "Coordinates of k are in the reciprocal axes of the conventional cell."], "caution": "The crystal's structure or ground state is in some doubt; see the notes after the results.", "values": {"band_gap_eV": 3.0, "gap_type": "indirect", "valence_top_at": "near k = (0.47, 0.3, 0)", "conduction_bottom_at": "Γ", "least_direct_gap_eV": 3.04, "least_direct_gap_at": "near k = (0.52, 0, 0)", "band_gap_with_spin_orbit_eV": 3.0}, "structure": {"cell": {"a": 7.651, "b": 11.427, "c": 21.806}, "sites": [["Zr", "8a", 0, 0, 0], ["P", "16b", 0.1116, 0.062, 0.1613], ["S", "16b", 0.0148, 0.2229, 0.9844], ["S", "16b", 0.006, 0.224, 0.1696], ["S", "16b", 0.0116, 0.2762, 0.3316]], "relaxed_in": "r²SCAN+rVV10", "starting_structure": "a guess, made by putting other elements into another crystal's structure, and relaxing or resizing it with learned potentials"}, "ground_state": {"method": "r²SCAN+rVV10", "program": "dft", "energy_above_hull_meV_per_atom": 16, "band_gap_eV": 2.35, "magnetic_order": "none"}, "notes_on_the_results": {"notes": ["Spin–orbit coupling doesn't change the gap in r²SCAN on this structure, and so is taken not to change HSE06's.", "The remaining notes are on the crystal's structure and ground state.", "The crystal lies 16 meV per atom above another structure of this formula, one from the Materials Project in space group P4_2/m."]}, "run_times": {"this_property": ["HSE06 single point with band energies (18 atoms, 24 k-points, bands at 4 k-points): 49 s on 16 vCPUs (AMD EPYC).", "r²SCAN single point, 2 runs (18 atoms): 12 s (24 k-points) and 29 s (96 k-points) on 4 vCPUs (AMD EPYC).", "r²SCAN single point with band energies, 2 runs (18 atoms, 24 k-points): 12 s (bands at 28 k-points) and 17 s (bands at 54 k-points) on 16 vCPUs (AMD EPYC).", "r²SCAN single point with band energies (18 atoms, 24 k-points, bands at 15 k-points): 21 s on 4 vCPUs (AMD EPYC).", "r²SCAN+SOC single point with band energies (18 atoms, 24 k-points, with a search for the band edges over many further k-points): 86 s on 16 vCPUs (AMD EPYC).", "Together these used 48 vCPU-minutes.", "Of these, the runs added for a study of the band edges with spin–orbit coupling (methods run: r²SCAN, r²SCAN+SOC) used 35 vCPU-minutes.", "A calculation may also rest on runs that weren't added for it."]}}